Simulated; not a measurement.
{"formula": "P3N5", "space_group": "Imm2", "property": "dielectric response", "method": {"name": "r²SCAN perturbation theory, at 0 K", "program": "dft", "known_error": "In our tests against measurements, in r²SCAN, electronic permittivities of main-group and closed-shell compounds were typically 4% too high (65 crystals), and static ones under 20 were 4% off (85, mostly measured at room temperature)."}, "notes": ["The indices and the reflectance, at normal incidence, hold well below the gap and above the vibrations, and the polarisability is by Clausius and Mossotti's relation. A single permittivity is a mean over directions, and the single index and the reflectance follow from the mean electronic permittivity. The principal indices are listed lowest first, and the birefringence is their spread.", "Tensors have x along a and y in the plane of a and b, and a Born tensor is that of the atom at its site's listed position, with a row for each direction of the field. An element's sites are numbered in the structure's order.", "The listed frequencies are harmonic, at Γ and transverse, with each degenerate set given once. Stability away from Γ wasn't calculated.", "The static permittivity is for a cell that keeps its shape, so it leaves out any part from a piezoelectric strain.", "The remaining notes are on the crystal's structure and ground state.", "The measured crystal that matches it was made under high pressure, and may be only metastable at normal pressure.", "A real form can lie above another if it is made at high pressure or temperature. DFT can also misrank two forms, as r²SCAN puts rutile above anatase, and hcp Co above bcc.", "The gap in r²SCAN is typically 20 to 30% too narrow, by our tests."], "caution": "Some of these results are doubtful; see the notes after them.", "values": {"static_permittivity": 9.59, "electronic_permittivity": 4.83, "ionic_permittivity": 4.76, "refractive_index": 2.2, "principal_refractive_indices": [2.103, 2.188, 2.298], "birefringence": 0.195, "reflectance_below_the_gap": 0.14, "electronic_polarisability_Å3_per_formula_unit": 10.0, "static_permittivity_tensor": [[10.6, 0, 0], [0, 10.3, 0], [0, 0, 7.88]], "electronic_permittivity_tensor": [[5.28, 0, 0], [0, 4.79, 0], [0, 0, 4.42]], "born_charges_e": [{"site": "P1", "mean": 3.82, "tensor": [[4.27, 0, 0], [0, 4.7, 0], [0, 0, 2.5]]}, {"site": "P2", "mean": 4.16, "tensor": [[5.11, 0, 0], [0, 3.61, 0.26], [0, -0.43, 3.77]]}, {"site": "N1", "mean": -2.21, "tensor": [[-3.11, 0, 0], [0, -1.89, 0], [0, 0, -1.62]]}, {"site": "N2", "mean": -2.53, "tensor": [[-2.81, 0, 0], [0, -3.09, 1.07], [0, 0.42, -1.7]]}, {"site": "N3", "mean": -2.44, "tensor": [[-2.88, 0, 0], [0, -1.92, 0.74], [0, 0.63, -2.5]]}], "infrared_active_frequencies_cm-1": [250, 263, 290, 418, 458, 513, 536, 627, 659, 683, 701, 767, 899, 941, 1008, 1162, 1166, 1194], "permittivity_that_each_adds": [0.01, 0.05, 0.06, 0.06, 0.16, 0.78, 0.49, 0.24, 0.02, 0.07, 0.2, 1.55, 0.09, 0.53, 0.26, 0.01, 0.01, 0.17], "other_optical_frequencies_cm-1": [321, 605, 821], "highest_polar_longitudinal_frequency_cm-1": 1297}, "measured": ["Measured on P3N5 (amorphous): static permittivity 4.4 (film, 298 K, plasma-deposited, independent of frequency)."], "structure": {"cell": {"a": 2.616, "b": 12.933, "c": 4.433}, "sites": [["P", "2a", 0, 0, 0], ["P", "4d", 0, 0.3176, 0.1532], ["N", "2b", 0, 0.5, 0.6971], ["N", "4d", 0, 0.1039, 0.7769], ["N", "4d", 0, 0.2249, 0.427]], "relaxed_in": "r²SCAN", "starting_structure": "a measured one from the Crystallography Open Database"}, "ground_state": {"method": "r²SCAN", "program": "dft", "energy_above_hull_meV_per_atom": 88, "magnetic_order": "none"}, "notes_on_the_results": {"notes": ["The k-mesh may be coarse for the vibrations. It wasn't refined further, since a small error in their forces would change the static permittivity by under 4%.", "Of the 4.76 that the ions add to the mean permittivity, 1.55 comes from the vibration at 767 cm⁻¹ (kinetic energy 62% N and 38% P), 0.78 from that at 513 cm⁻¹ (67% N and 33% P) and 0.53 from that at 941 cm⁻¹ (73% N and 27% P). The lowest vibration that adds 0.1 or more is at 458 cm⁻¹ (81% N and 19% P), and adds 0.16. The polar vibrations' mean frequency, weighted by what each adds and taken over inverse squares, is 640 cm⁻¹. That leaves out those under 290 cm⁻¹, which together add only 0.06.", "The lowest optical vibration's kinetic energy is 78% N and 22% P, and the highest one's 72% N and 28% P.", "The remaining notes are on the crystal's structure and ground state.", "The crystal lies 88 meV per atom above another structure of this formula, one from the Materials Project in space group C2/c."]}, "run_times": {"this_property": ["r²SCAN DFPT Γ-point phonons, permittivity and Born charges with their ground state (8 atoms, 135 k-points, further k-points of its own for the field's response): 12 s on 16 vCPUs (AMD EPYC)."]}}